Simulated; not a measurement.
{"formula": "AgBC4N4", "space_group": "P-43m", "property": "refractive index and optical absorption", "method": {"name": "r²SCAN by independent particles, moved to HSE06's gap, without excitons, local fields, phonons or spin–orbit coupling", "program": "dft", "known_error": "In our tests on 54 crystals with direct gaps over 1.2 eV, it missed the refractive index measured below the gap by 3% on average, while Abbe numbers were about a quarter too high, and absorption near the edge was often only half the measured."}, "notes": ["Coordinates of k are in the reciprocal axes of the conventional cell.", "The remaining notes are on the crystal's structure and ground state.", "The gap in r²SCAN is typically 20 to 30% too narrow, by our tests."], "caution": "Some of these results are doubtful; see the notes after them.", "structure": {"cell": {"a": 5.743}, "sites": [["Ag", "1a", 0, 0, 0], ["B", "1b", 0.5, 0.5, 0.5], ["C", "4e", 0.3408, 0.3408, 0.3408], ["N", "4e", 0.2252, 0.2252, 0.2252]], "relaxed_in": "r²SCAN", "starting_structure": "a calculated one from the Materials Project"}, "values": {"refractive_index_at_long_wavelengths": 1.59, "electronic_permittivity": 2.52, "refractive_index_at_589_nm": 1.61, "abbe_number": 37, "onset_of_direct_absorption_at_1_per_μm_eV": 6.09, "onset_above_band_gap_eV": 0.1, "onset_of_direct_absorption_at_10_per_μm_eV": 6.09, "direct_absorption_at_589_nm_per_μm": 0, "efficiency_of_an_ideal_solar_cell_0.5_μm_thick_by_direct_absorption_percent": 0.0}, "ground_state": {"method": "r²SCAN", "program": "dft", "energy_above_hull_meV_per_atom": 585, "magnetic_order": "none"}, "notes_on_the_results": {"notes": ["Every transition is moved up by 1.38 eV, which makes the least direct gap 6.09 eV, as in HSE06. The band gap in HSE06 is 5.99 eV, and without phonons nothing is absorbed between the two.", "The transition across r²SCAN's least direct gap, at a point near k = (0.23, 0.19, 0.19), is weak: its Kane energy 2|p|²/m is 0.59 eV, as a mean over polarisations. That is summed over the 3 transitions within about 0.03 eV of the lowest. The first transition at that point whose mean Kane energy is 1 eV or more lies 2.61 eV higher. But absorption is strong just above that gap, so the transition across the least direct gap doesn't describe the edge.", "Up to 13 eV, the mean ε₂, smoothed, has peaks of 2.7 at 6.2 eV, 2.3 at 7.4 eV, 7.2 at 9.3 eV and 2.4 at 11.3 eV.", "Spin–orbit coupling, which is left out, narrows the least direct gap by 0.18 eV, and may move the onsets by as much.", "The onsets share the error of HSE06's gap. In our tests on crystals other than halides to which it gave 4 to 6 eV, HSE06 missed 14 measured band gaps by 0.4 eV on average, nearly always too narrow, and 28 edges of absorption by as much, either way."]}, "run_times": {"this_property": ["HSE06 single point with band energies (10 atoms, 32 k-points, bands at 2 k-points): 14 s on 16 vCPUs (AMD EPYC).", "r²SCAN single point with independent-particle optics, 2 runs (10 atoms, 5×5×5 k-mesh): 7 s (1 k-point for the optics, 23 empty bands) and 33 s (38 empty bands) on 4 vCPUs (AMD EPYC).", "Together these used 6.4 vCPU-minutes."]}}